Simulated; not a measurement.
{"conductor": "MoSi2 (C11b)", "boundary": "(112)[1-10] symmetric tilt boundary", "disorientation_deg": 60, "guest": "Cl in place of Mo", "series": ["The resistance that guests add to the (112)[1-10] symmetric tilt boundary of MoSi2 (C11b)", "The resistance that Cl adds to conductors' grain boundaries"], "method": "Landauer transmission at zero bias between two semi-infinite perfect crystals, from plane-wave PAW DFT in our DFT code, in r²SCAN, PBEsol and LAK (the meta-GGA of Lebeda, Aschebrock and Kümmel), all on one structure. The junction's potential comes from a slab of 107 atoms, with about 25 Å or more of each crystal, k-points that span 38 Å or more, a Gaussian smearing of 0.1 eV and no search for lower electronic states. The program then solved that slab again with Fermi–Dirac occupations at 300 K, on k-points that it chose for an error of 1% in the resistance (676 inequivalent ones in r²SCAN, where the table of runs counts the first run's). Each crystal's potential comes from a bulk run of its own. The plane waves fade out smoothly around 450 eV in r²SCAN, 390 eV in PBEsol and 570 eV in LAK. The conductance per area, G, is averaged over the electrons' energies at 300 K, with the atoms at rest, and is summed over 1,605 inequivalent k-points in r²SCAN, which the program refined. With G₁ and G₂ the perfect crystals' ballistic conductances, the specific resistance is 1/G − (1/G₁ + 1/G₂)/2, a formula that takes the arriving electrons' directions to be randomised. 1 fΩ m² is 10⁻¹⁵ Ω m². Those sizes and methods are of the cell with 4.89 guests per nm². The clean boundary has the same cutoffs, in its own repeat.", "structure_found_by": "The clean boundary is flat, ordered and at 0 K. 1,605 trials on interatomic potentials, ranked by the learned potential PET-MAD, proposed its forms, at the crystal's own composition. r²SCAN relaxed the best in a periodic bicrystal, whose boundaries are about 14 Å apart, and this is the lowest that ended soundly, or the simplest that ties with it. It was then set between two perfect crystals at r²SCAN's lattice, which were held at the offset of that bicrystal's grains, and r²SCAN relaxed the 21 Å between them again, in a slab with about 7 Å or more of each. At 1.22 guests per nm², a learned potential proposed the guest's sites, r²SCAN relaxed 3 of them, and the lowest sound one was taken. Each denser cell starts from that site in a smaller repeat, with no new search, so it needn't be the lowest form at its coverage, and whether it would form wasn't calculated. Every cell was relaxed as a bicrystal with guests at one of its two boundaries, whose grains could part and slide, and then between perfect crystals as the clean one was. The guests are an ordered array, and not a random one. The dilute guest had no moment over 0.1 μB, so no cell has spin.", "tests": "On 15 ordered grain boundaries in 11 conductors, 25 Å of each crystal in the slab changed the resistance by at most 0.5%. Relaxing a region about 10 Å thicker around each of those boundaries changed its resistance by at most 2%. As a second code, SIESTA with TBtrans repeated 200 of our smaller ordered boundaries in PBEsol, on the same structures and by the same formula. Of those, 95 had a guest, and 183 were drawn at random. It gave no result on 2 more. Our DFT code's whole resistance differed from SIESTA's by a median 1.3%, and by at most 20%. In seven null tests, in which the guest was the host's own atom in a shaken supercell, the resistance came within 1.5% of the clean boundary's, and our margin for a real change is twice that. Without the refined run, what the guests add in the main method moved by a median 0.2% of the clean boundary's resistance, and by at most 3%, in 51 cells of 19 cases. A null test at copper's coherent twin was then 3.6% off, so without that run the margin is 7% at a boundary that reflects under a tenth. None of those 51 cells was of this crystal.", "lab_check": "We found no usable measurement of what a known amount of an impurity adds to a boundary's resistance. On elemental metals' clean boundaries this method missed its lab check, as in earlier studies, since real polycrystals resisted up to several times as much.", "the_dilute_site": {"about": "In r²SCAN, PBEsol and RPBE, on r²SCAN's structures, scaled to each method's lattice, at a fixed length and at 0 K. A negative energy favours the boundary over the guest's lowest such site in the bulk. That form was also relaxed in a larger cell, of 432 sites, and these energies count from there. In 20 tests, twice the area moved such an energy by about 0.04 eV on average (3 to 6% of the mean size), and by 0.2 eV at most. The lab check above isn't of these energies.", "sort": "in place of Mo", "distance_from_the_boundary's_plane_A": 0.0, "segregation_energy_eV": {"r²SCAN": -2.07, "PBEsol": -1.91, "RPBE": -1.91}}, "by_coverage": [{"guests_per_nm2": 1.22, "guests'_spacing_along_their_rows_and_between_those_A": [9.1, 9.1], "doubts": ["Some of these results are doubtful; see the notes after them."], "results": {"r²SCAN": {"specific_resistance_fOhm_m2": 20.9, "conductance_per_fOhm_m2": 0.03502, "perfect_crystal's_ballistic_conductance_per_fOhm_m2": 0.13, "percent_of_channels_reflected": 73.0, "program's_estimate_of_the_k_sum's_error_in_the_conductance_percent": 1.0}, "PBEsol": {"specific_resistance_fOhm_m2": 18.5, "conductance_per_fOhm_m2": 0.03928, "perfect_crystal's_ballistic_conductance_per_fOhm_m2": 0.144, "percent_of_channels_reflected": 72.8, "program's_estimate_of_the_k_sum's_error_in_the_conductance_percent": 1.0}, "LAK": {"specific_resistance_fOhm_m2": 22.7, "conductance_per_fOhm_m2": 0.03196, "perfect_crystal's_ballistic_conductance_per_fOhm_m2": 0.116, "percent_of_channels_reflected": 72.5, "program's_estimate_of_the_k_sum's_error_in_the_conductance_percent": 1.0}}, "clean_boundary's_specific_resistance_fOhm_m2": {"r²SCAN": 14.8, "PBEsol": 13.7, "LAK": 16.4}, "added_resistance_fOhm_m2": {"r²SCAN": 6.0, "PBEsol": 4.8, "LAK": 6.3}, "added_as_percent_of_the_clean": {"r²SCAN": 40, "PBEsol": 35, "LAK": 38}, "agreement": "All 3 methods with a value have it raise the resistance, by 35% to 40%.", "in_r²SCAN": {"guest's_neighbours_within_1.25_times_its_shortest_bonds_A": {"Si": [2.42, 2.43, 2.76, 2.76], "Mo": [2.56, 2.56]}, "widening_over_the_clean_boundary_A": 0.1, "grains'_slide_from_the_start_A": 0.0, "largest_change_in_a_distance_under_3.5_A_from_the_start_A": 0.03, "guest's_Bader_charge_e": "left out, as the program doubted its basins"}, "notes_on_the_results": {"doubts": ["In r²SCAN and PBEsol and LAK this cell or the clean one lacks the second, refined self-consistent run, so their difference is less sure.", "That matters more in this crystal. ", "In the transmission's longer slab r²SCAN leaves a force of 0.11 eV/Å on a relaxed atom.", "In r²SCAN, PBEsol and LAK: a crystal has few channels. "]}}, {"guests_per_nm2": 2.44, "guests'_spacing_along_their_rows_and_between_those_A": [6.4, 6.4], "doubts": ["Some of these results are doubtful; see the notes after them."], "results": {"r²SCAN": {"specific_resistance_fOhm_m2": 13.5, "conductance_per_fOhm_m2": 0.0472, "perfect_crystal's_ballistic_conductance_per_fOhm_m2": 0.13, "percent_of_channels_reflected": 63.6, "program's_estimate_of_the_k_sum's_error_in_the_conductance_percent": 1.0}, "PBEsol": {"specific_resistance_fOhm_m2": 12.4, "conductance_per_fOhm_m2": 0.0517, "perfect_crystal's_ballistic_conductance_per_fOhm_m2": 0.144, "percent_of_channels_reflected": 64.2, "program's_estimate_of_the_k_sum's_error_in_the_conductance_percent": 1.0}, "LAK": {"specific_resistance_fOhm_m2": 14.6, "conductance_per_fOhm_m2": 0.04307, "perfect_crystal's_ballistic_conductance_per_fOhm_m2": 0.116, "percent_of_channels_reflected": 63.0, "program's_estimate_of_the_k_sum's_error_in_the_conductance_percent": 1.0}}, "clean_boundary's_specific_resistance_fOhm_m2": {"r²SCAN": 14.8, "PBEsol": 13.7, "LAK": 16.4}, "added_resistance_fOhm_m2": {"r²SCAN": -1.4, "PBEsol": -1.3, "LAK": -1.8}, "added_as_percent_of_the_clean": {"r²SCAN": -9, "PBEsol": -9, "LAK": -11}, "agreement": "All 3 methods with a value have it lower the resistance, by 9% to 11%.", "in_r²SCAN": {"guest's_neighbours_within_1.25_times_its_shortest_bonds_A": {"Si": [2.45, 2.45, 2.75, 2.75], "Mo": [2.59, 2.6]}, "widening_over_the_clean_boundary_A": 0.23, "grains'_slide_from_the_start_A": 0.01, "largest_change_in_a_distance_under_3.5_A_from_the_start_A": 0.18, "guest's_Bader_charge_e": "left out, as the program doubted its basins"}, "notes_on_the_results": {"doubts": ["In r²SCAN and PBEsol and LAK this cell or the clean one lacks the second, refined self-consistent run, so their difference is less sure.", "That matters more in this crystal. ", "In the transmission's longer slab r²SCAN leaves a force of 0.12 eV/Å on a relaxed atom.", "In r²SCAN, PBEsol and LAK: a crystal has few channels. "]}}, {"guests_per_nm2": 4.89, "guests'_spacing_along_their_rows_and_between_those_A": [4.5, 4.5], "doubts": ["Some of these results are doubtful; see the notes after them."], "results": {"r²SCAN": {"specific_resistance_fOhm_m2": 68.3, "conductance_per_fOhm_m2": 0.01316, "perfect_crystal's_ballistic_conductance_per_fOhm_m2": 0.13, "percent_of_channels_reflected": 89.9, "program's_estimate_of_the_k_sum's_error_in_the_conductance_percent": 0.9}, "PBEsol": {"specific_resistance_fOhm_m2": 55.3, "conductance_per_fOhm_m2": 0.01608, "perfect_crystal's_ballistic_conductance_per_fOhm_m2": 0.144, "percent_of_channels_reflected": 88.9, "program's_estimate_of_the_k_sum's_error_in_the_conductance_percent": 0.9}, "LAK": {"specific_resistance_fOhm_m2": 90.2, "conductance_per_fOhm_m2": 0.01012, "perfect_crystal's_ballistic_conductance_per_fOhm_m2": 0.116, "percent_of_channels_reflected": 91.3, "program's_estimate_of_the_k_sum's_error_in_the_conductance_percent": 0.9}}, "clean_boundary's_specific_resistance_fOhm_m2": {"r²SCAN": 14.8, "PBEsol": 13.6, "LAK": 16.3}, "added_resistance_fOhm_m2": {"r²SCAN": 53.5, "PBEsol": 41.7, "LAK": 73.9}, "added_as_percent_of_the_clean": {"r²SCAN": 363, "PBEsol": 306, "LAK": 453}, "agreement": "All 3 methods with a value have it raise the resistance, by 306% to 453%.", "in_r²SCAN": {"guest's_neighbours_within_1.25_times_its_shortest_bonds_A": {"Si": [2.16], "Mo": [2.56]}, "widening_over_the_clean_boundary_A": 0.99, "grains'_slide_from_the_start_A": 1.61, "largest_change_in_a_distance_under_3.5_A_from_the_start_A": 1.44, "guest's_Bader_charge_e": -0.8}, "notes_on_the_results": {"doubts": ["From its start at the searched site the grains slid by 1.6 Å, and neighbours' distances changed by up to 1.4 Å. So the boundary has changed its form, and the added resistance includes that.", "In the transmission's longer slab r²SCAN leaves a force of 0.12 eV/Å on a relaxed atom.", "In r²SCAN, PBEsol and LAK: a crystal has few channels. "]}}], "the_boundary": {"about": "In r²SCAN, for the clean boundary in the periodic bicrystal. A bond joins unlike atoms within 3.28 Å. An atom is disturbed if its neighbours lie, as a root mean square, over a tenth of the shortest bond from their places in either grain.", "lattice_constants_A": [3.202, 3.202, 7.818], "energy_J_m2": 1.623, "excess_volume_A3_per_A2": 0.39, "repeat's_area_A2": 20.5, "the_boundary's_plane_is": "a mirror", "disturbed_atoms_per_nm2": 34.2, "net_bonds_missing_per_nm2": 9.8, "shortest_distances_A": {"bicrystal": {"Mo–Mo": 3.16, "Mo–Si": 2.44, "Si–Si": 2.26}, "bulk": {"Mo–Mo": 3.2, "Mo–Si": 2.6, "Si–Si": 2.58}}}, "structure_at_4.89_guests_per_nm2": {"guest's_place_among_the_atoms_between_counted_from_0": 15, "repeat_in_the_plane_A": [[4.528, 0.0, 0.0], [0.0, 4.5174, 0.0]], "lower_crystal": {"fills_the_heights_below_A": 3.795, "vectors_A": [[0.0, 4.5174, 0.0], [-4.528, 0.0, 0.0], [2.264, 1.1347, 1.9591]], "atoms_A": [["Mo", 1.14, 7.373, 4.118], ["Si", 1.14, 5.104, 5.432], ["Si", 1.14, 2.876, 6.722]]}, "atoms_between_A": [["Mo", 1.14, 2.852, 4.117], ["Si", 3.404, 1.734, 4.757], ["Si", 1.14, 0.582, 5.435], ["Mo", 3.403, 3.982, 6.076], ["Si", 1.14, 2.867, 6.723], ["Si", 3.404, 1.707, 7.391], ["Mo", 1.138, 0.594, 8.028], ["Si", 3.403, 3.999, 8.684], ["Si", 1.147, 2.848, 9.343], ["Mo", 3.401, 1.715, 10.014], ["Si", 1.138, 0.582, 10.695], ["Si", 3.382, 3.945, 11.3], ["Mo", 1.122, 2.865, 11.859], ["Si", 3.661, 1.616, 12.53], ["Si", 0.115, 4.275, 13.534], ["Cl", 2.203, 2.094, 14.053], ["Si", 4.513, 4.077, 15.978], ["Si", 2.203, 0.679, 16.673], ["Mo", 4.454, 1.818, 17.331], ["Si", 2.189, 2.927, 17.756], ["Si", 4.452, 4.066, 18.581], ["Mo", 2.188, 0.678, 19.219], ["Si", 4.45, 1.807, 19.844], ["Si", 2.188, 2.96, 20.49], ["Mo", 4.452, 4.067, 21.186], ["Si", 2.188, 0.664, 21.814], ["Si", 4.452, 1.823, 22.478], ["Mo", 2.188, 2.936, 23.134], ["Si", 4.452, 4.055, 23.771], ["Si", 2.188, 0.69, 24.444], ["Mo", 4.452, 1.807, 25.092]], "upper_crystal": {"fills_the_heights_above_A": 25.409, "vectors_A": [[0.0, -4.5174, 0.0], [4.528, 0.0, 0.0], [-2.264, -1.1347, 1.9591]], "atoms_A": [["Mo", 2.188, -3.82, 19.209], ["Si", 2.188, -1.551, 20.523], ["Si", 2.188, 0.677, 21.814]]}}, "run_times": ["r²SCAN relaxation between two leads, in our DFT code, 4 runs (53 to 212 atoms): 9 to 23 s each on one H200.", "r²SCAN relaxation of a bicrystal and its third vector, in our DFT code, 4 runs (84 to 168 atoms): 9 to 16 s each on one H200.", "r²SCAN transmission in our DFT code, 3 runs (107 to 428 atoms): 157 to 911 s each on one H200.", "PBEsol transmission in our DFT code, 3 runs (107 to 428 atoms): 98 to 670 s each on one H200.", "LAK transmission in our DFT code, 3 runs (107 to 428 atoms): 167 to 1,158 s each on one H200.", "r²SCAN transmission in our DFT code, 2 runs (107 to 214 atoms): 742 to 2,964 s each on 32 vCPUs (AMD EPYC, Intel Xeon).", "PBEsol transmission in our DFT code, 2 runs (107 to 214 atoms): 753 to 7,434 s each on 32 vCPUs (Intel Xeon).", "LAK transmission in our DFT code, 2 runs (107 to 214 atoms): 1,507 to 5,958 s each on 32 vCPUs (Intel Xeon).", "r²SCAN relaxation of a bicrystal and its third vector, in our DFT code, 2 runs (42 atoms): 14 to 123 s each on 16 vCPUs (AMD EPYC)."]}